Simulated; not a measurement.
{"formula": "Rb6Si2O7", "space_group": "P2_1/c", "property": "phonon spectrum", "method": {"name": "harmonic phonons by finite displacements in r²SCAN", "program": "The DFT code for the forces and phonopy 4.13 for the interpolation, with our own scripts for the force constants and sums", "known_error": "In our tests of r²SCAN on insulators without moments, the highest optical frequency at Γ, without any longitudinal shift, was typically 1.3% from the measured one (91 crystals) and the entropy at 298 K 1.2% (62), with nine in ten within about 6 and 4%, but one soft polar mode was 30% too low."}, "notes": ["The force constants are from frozen waves at 8 distinct wavevectors, on a superlattice that is at least 13 Å across.", "The LO–TO splitting is from Born charges and ε∞ found by perturbation theory with r²SCAN.", "The optical frequencies at Γ are without the shift of the longitudinal modes.", "The sums over the modes are given whether or not the crystal survives to each temperature, and leave out anharmonicity and thermal expansion.", "An instability between the calculated wavevectors could be missed, as could a weak one to a uniform strain.", "The Debye temperature is that of a Debye spectrum with the same mean frequency, and can lie far from the usual one, which rests on the sound waves.", "The dispersion's lines are in the reciprocal axes of the conventional cell, and run from Γ up to the wave that doubles the primitive cell. A point with * is interpolated, which is least sure for the lowest branches, and can make a real mode imaginary. At ζ = 0 the longitudinal modes have their shift for that direction.", "Wavevectors q are in the reciprocal axes of the conventional cell.", "The remaining notes are on the crystal's structure and ground state.", "The gap in r²SCAN is typically 20 to 30% too narrow, by our tests."], "values": {"has_imaginary_modes": false, "highest_frequency_cm-1": 969, "optical_frequencies_at_gamma_cm-1": [41, 51, 55, 57, 59, 60, 64, 64, 70, 74, 74, 75, 79, 79, 80, 83, 83, 85, 88, 88, 92, 93, 94, 96, 97, 100, 104, 106, 108, 108, 114, 115, 116, 117, 129, 130, 136, 136, 137, 139, 150, 157, 158, 159, 165, 166, 170, 189, 190, 193, 198, 279, 290, 291, 302, 307, 313, 351, 352, 360, 364, 448, 451, 463, 466, 473, 476, 481, 488, 497, 500, 597, 607, 797, 797, 860, 861, 901, 904, 905, 907, 911, 914, 917, 936, 936, 945], "highest_longitudinal_frequency_at_gamma_cm-1": 969, "frequencies_at_zone_boundary_cm-1": {"q = (0, 0, 1/2)": [36, 36, 43, 43, 52, 52, 57, 57, 62, 62, 64, 64, 70, 70, 76, 76, 82, 82, 86, 86, 88, 88, 89, 89, 92, 92, 95, 95, 103, 103, 106, 106, 109, 109, 118, 118, 119, 119, 128, 128, 144, 144, 151, 151, 160, 160, 164, 164, 174, 174, 190, 190, 204, 204, 289, 289, 300, 300, 305, 305, 351, 351, 361, 361, 452, 452, 463, 463, 485, 485, 488, 488, 495, 495, 603, 603, 802, 802, 861, 861, 903, 903, 906, 906, 912, 912, 929, 929, 961, 961], "q = (0, 1/2, 0)": [38, 38, 40, 40, 49, 49, 58, 58, 63, 63, 66, 66, 71, 71, 74, 74, 79, 79, 83, 83, 89, 89, 92, 92, 95, 95, 97, 97, 98, 98, 102, 102, 113, 113, 114, 114, 123, 123, 131, 131, 139, 139, 148, 148, 158, 158, 159, 159, 183, 183, 189, 189, 209, 209, 288, 288, 299, 299, 305, 305, 352, 352, 362, 362, 452, 452, 463, 463, 483, 483, 489, 489, 498, 498, 604, 604, 804, 804, 861, 861, 901, 901, 908, 908, 914, 914, 930, 930, 956, 956], "q = (0, 1/2, 1/2)": [38, 38, 48, 48, 52, 52, 54, 54, 64, 64, 68, 68, 68, 68, 70, 70, 76, 76, 85, 85, 85, 85, 92, 92, 95, 95, 101, 101, 101, 101, 108, 108, 108, 108, 116, 116, 118, 118, 131, 131, 141, 141, 147, 147, 159, 159, 162, 162, 179, 179, 188, 188, 205, 205, 287, 287, 301, 301, 310, 310, 349, 349, 363, 363, 453, 453, 466, 466, 474, 474, 487, 487, 498, 498, 606, 606, 803, 803, 861, 861, 903, 903, 905, 905, 915, 915, 924, 924, 962, 962], "q = (1/2, 1/2, 1/2)": [41, 41, 53, 53, 54, 54, 58, 58, 65, 65, 66, 66, 74, 74, 76, 76, 80, 80, 86, 86, 89, 89, 89, 89, 94, 94, 97, 97, 101, 101, 110, 110, 110, 110, 115, 115, 119, 119, 135, 135, 135, 135, 144, 144, 154, 154, 161, 161, 181, 181, 189, 189, 199, 199, 281, 281, 305, 305, 308, 308, 358, 358, 363, 363, 453, 453, 463, 463, 476, 476, 482, 482, 498, 498, 602, 602, 798, 798, 862, 862, 908, 908, 914, 914, 927, 927, 928, 928, 942, 942], "q = (1/2, 0, 1/2)": [43, 43, 50, 50, 56, 56, 59, 59, 68, 68, 71, 71, 75, 75, 78, 78, 81, 81, 84, 84, 86, 86, 88, 88, 91, 91, 96, 96, 100, 100, 108, 108, 109, 109, 113, 113, 118, 118, 133, 133, 139, 139, 143, 143, 154, 154, 160, 160, 187, 187, 189, 189, 201, 201, 285, 285, 299, 299, 305, 305, 360, 360, 365, 365, 450, 450, 462, 462, 480, 480, 486, 486, 493, 493, 601, 601, 795, 795, 863, 863, 907, 907, 915, 915, 924, 924, 932, 932, 943, 943], "q = (1/2, 0, 0)": [43, 46, 50, 53, 56, 56, 57, 59, 62, 63, 70, 71, 71, 72, 72, 76, 80, 81, 82, 85, 90, 91, 91, 92, 96, 96, 100, 100, 101, 101, 104, 105, 106, 109, 116, 117, 118, 121, 129, 129, 135, 139, 143, 147, 153, 153, 163, 169, 170, 184, 186, 191, 192, 204, 280, 290, 294, 299, 312, 315, 349, 358, 365, 368, 451, 456, 458, 470, 473, 477, 483, 486, 495, 496, 600, 602, 797, 797, 861, 864, 906, 909, 912, 914, 921, 922, 924, 930, 949, 950], "q = (1/2, 1/2, 0)": [52, 52, 53, 53, 58, 58, 62, 62, 63, 63, 66, 66, 73, 73, 75, 75, 78, 78, 82, 82, 84, 84, 87, 87, 94, 94, 98, 98, 104, 104, 105, 105, 112, 112, 118, 118, 124, 124, 134, 134, 137, 137, 145, 145, 154, 154, 165, 165, 171, 171, 189, 189, 196, 196, 289, 289, 302, 302, 305, 305, 356, 356, 364, 364, 454, 454, 461, 461, 482, 482, 485, 485, 491, 491, 602, 602, 800, 800, 862, 862, 904, 904, 912, 912, 925, 925, 935, 935, 941, 941]}, "dispersion_cm-1": {"(ζ, 0, 0)": {"ζ = 0": [0, 0, 0, 41, 51, 55, 57, 59, 60, 64, 64, 70, 74, 74, 75, 79, 79, 80, 83, 84, 85, 88, 88, 93, 93, 96, 96, 97, 100, 104, 106, 108, 109, 115, 116, 117, 120, 129, 130, 136, 136, 137, 140, 150, 158, 159, 165, 166, 167, 189, 189, 192, 198, 219, 279, 289, 291, 302, 307, 313, 351, 353, 360, 364, 448, 451, 463, 466, 476, 479, 488, 494, 497, 501, 597, 607, 797, 804, 860, 861, 904, 905, 907, 911, 913, 914, 928, 936, 945, 965], "ζ = 1/4*": [28, 32, 44, 50, 53, 54, 55, 61, 63, 66, 68, 70, 70, 73, 74, 78, 80, 82, 83, 84, 85, 89, 90, 91, 92, 96, 99, 99, 102, 103, 104, 108, 109, 111, 113, 116, 119, 123, 130, 131, 140, 140, 142, 150, 154, 158, 161, 164, 167, 188, 191, 192, 200, 205, 288, 288, 292, 303, 305, 309, 353, 358, 361, 365, 451, 452, 460, 467, 478, 480, 484, 490, 496, 496, 599, 603, 797, 800, 861, 863, 905, 909, 910, 912, 915, 921, 926, 930, 947, 957], "ζ = 1/2": [43, 46, 50, 53, 56, 56, 57, 59, 62, 63, 70, 71, 71, 72, 72, 76, 80, 81, 82, 85, 90, 91, 91, 92, 96, 96, 100, 100, 101, 101, 104, 105, 106, 109, 116, 117, 118, 121, 129, 129, 135, 139, 143, 147, 153, 153, 163, 169, 170, 184, 186, 191, 192, 204, 280, 290, 294, 299, 312, 315, 349, 358, 365, 368, 451, 456, 458, 470, 473, 477, 483, 486, 495, 496, 600, 602, 797, 797, 861, 864, 906, 909, 912, 914, 921, 922, 924, 930, 949, 950]}, "(0, ζ, 0)": {"ζ = 0": [0, 0, 0, 41, 51, 55, 57, 59, 60, 64, 64, 70, 74, 75, 75, 79, 79, 80, 83, 83, 85, 88, 88, 92, 93, 94, 96, 97, 102, 104, 106, 108, 108, 114, 115, 116, 118, 129, 130, 136, 136, 138, 139, 156, 157, 159, 161, 166, 170, 188, 189, 189, 193, 229, 279, 289, 291, 302, 307, 313, 351, 352, 360, 364, 448, 451, 463, 466, 473, 481, 486, 496, 500, 506, 597, 607, 797, 810, 860, 861, 901, 904, 907, 908, 911, 917, 930, 936, 945, 962], "ζ = 1/4*": [20, 22, 39, 42, 48, 54, 54, 58, 61, 62, 65, 65, 72, 74, 75, 77, 78, 81, 84, 86, 87, 89, 91, 91, 93, 94, 97, 98, 99, 101, 103, 106, 110, 114, 115, 115, 120, 127, 130, 132, 138, 139, 144, 154, 157, 159, 159, 162, 176, 186, 189, 189, 197, 223, 283, 289, 294, 302, 305, 310, 352, 352, 360, 364, 450, 452, 463, 465, 476, 484, 486, 494, 499, 503, 599, 606, 799, 808, 860, 861, 901, 903, 907, 908, 912, 917, 930, 933, 949, 960], "ζ = 1/2": [38, 38, 40, 40, 49, 49, 58, 58, 63, 63, 66, 66, 71, 71, 74, 74, 79, 79, 83, 83, 89, 89, 92, 92, 95, 95, 97, 97, 98, 98, 102, 102, 113, 113, 114, 114, 123, 123, 131, 131, 139, 139, 148, 148, 158, 158, 159, 159, 183, 183, 189, 189, 209, 209, 288, 288, 299, 299, 305, 305, 352, 352, 362, 362, 452, 452, 463, 463, 483, 483, 489, 489, 498, 498, 604, 604, 804, 804, 861, 861, 901, 901, 908, 908, 914, 914, 930, 930, 956, 956]}, "(0, 0, ζ)": {"ζ = 0": [0, 0, 0, 41, 51, 55, 57, 59, 60, 64, 66, 70, 74, 74, 75, 79, 79, 80, 83, 85, 87, 88, 88, 93, 94, 96, 97, 98, 100, 104, 106, 108, 110, 115, 116, 117, 120, 129, 130, 136, 136, 137, 150, 152, 158, 159, 165, 166, 170, 175, 189, 189, 198, 220, 279, 289, 291, 302, 307, 313, 351, 352, 360, 365, 448, 451, 463, 466, 476, 480, 488, 494, 497, 503, 597, 607, 797, 806, 860, 861, 901, 904, 905, 907, 911, 914, 932, 936, 945, 969], "ζ = 1/4*": [19, 22, 34, 45, 52, 52, 56, 58, 60, 64, 64, 66, 70, 73, 76, 78, 79, 81, 85, 86, 87, 89, 89, 93, 93, 96, 96, 99, 100, 102, 105, 107, 110, 112, 116, 118, 120, 124, 127, 132, 140, 143, 151, 155, 156, 160, 164, 168, 169, 175, 190, 190, 198, 215, 284, 290, 293, 303, 306, 309, 351, 352, 360, 363, 450, 452, 463, 465, 479, 482, 488, 493, 496, 499, 599, 606, 799, 805, 860, 861, 901, 904, 905, 907, 911, 913, 931, 931, 952, 967], "ζ = 1/2": [36, 36, 43, 43, 52, 52, 57, 57, 62, 62, 64, 64, 70, 70, 76, 76, 82, 82, 86, 86, 88, 88, 89, 89, 92, 92, 95, 95, 103, 103, 106, 106, 109, 109, 118, 118, 119, 119, 128, 128, 144, 144, 151, 151, 160, 160, 164, 164, 174, 174, 190, 190, 204, 204, 289, 289, 300, 300, 305, 305, 351, 351, 361, 361, 452, 452, 463, 463, 485, 485, 488, 488, 495, 495, 603, 603, 802, 802, 861, 861, 903, 903, 906, 906, 912, 912, 929, 929, 961, 961]}}, "density_of_states": {"bin_width_cm-1": 50, "percent_of_modes": [4, 27, 17, 10, 1, 3, 4, 4, 0, 11, 0, 0, 2, 0, 0, 1, 1, 2, 10, 1]}, "mean_frequency_cm-1": 305, "mean_frequency_by_element_cm-1": {"Rb": 90, "Si": 568, "O": 415}, "debye_temperature_of_the_mean_frequency_K": 585, "widest_gap_cm-1": 188, "branch_groups": [{"branches": 54, "range_cm-1": [0, 229], "kinetic_energy_percent": {"Rb": 66, "O": 28}}, {"branches": 6, "range_cm-1": [279, 315], "kinetic_energy_percent": {"O": 87, "Si": 12}}, {"branches": 4, "range_cm-1": [349, 368], "kinetic_energy_percent": {"O": 99}}, {"branches": 10, "range_cm-1": [448, 506], "kinetic_energy_percent": {"O": 75, "Si": 25}}, {"branches": 2, "range_cm-1": [597, 607], "kinetic_energy_percent": {"Si": 58, "O": 42}}, {"branches": 2, "range_cm-1": [795, 810], "kinetic_energy_percent": {"O": 85, "Si": 15}}, {"branches": 2, "range_cm-1": [860, 864], "kinetic_energy_percent": {"O": 75, "Si": 25}}, {"branches": 10, "range_cm-1": [901, 969], "kinetic_energy_percent": {"O": 60, "Si": 40}}], "zero_point_energy_meV_per_atom": 56.8, "vibrational_free_energy_meV_per_atom": {"50 K": 56, "100 K": 52, "200 K": 34, "298 K": 7, "600 K": -112, "1000 K": -325}, "vibrational_entropy_J_per_K_mol_atoms": {"50 K": 4.5, "100 K": 11.7, "200 K": 22.3, "298 K": 29.7, "600 K": 44.9, "1000 K": 57.1}, "isochoric_heat_capacity_J_per_K_mol_atoms": {"50 K": 7.7, "100 K": 12.9, "200 K": 17.5, "298 K": 20.0, "600 K": 23.1, "1000 K": 24.2}, "isochoric_specific_heat_at_298_K_J_per_g_K": 0.44, "mean_on_site_force_constant_N_per_m": {"Rb": 47, "Si": 695, "O": 239}, "rms_displacement_along_one_axis_at_298_K_Å": {"Rb": 0.129, "Si": 0.091, "O": 0.131}, "rms_displacement_along_one_axis_at_0_K_Å": {"Rb": 0.05, "Si": 0.045, "O": 0.068}, "rms_displacement_by_axis_at_298_K_Å": {"Rb": {"a": 0.127, "b": 0.124, "c": 0.133}, "Si": {"a": 0.096, "b": 0.086, "c": 0.094}, "O": {"a": 0.134, "b": 0.12, "c": 0.137}}}, "structure": {"cell": {"a": 6.755, "b": 9.21, "c": 11.32, "beta": 125.57}, "sites": [["Rb", "4e", 0.1089, 0.2226, 0.2239], ["Rb", "4e", 0.293, 0.5257, 0.0458], ["Rb", "4e", 0.4801, 0.1477, 0.0915], ["Si", "4e", 0.1666, 0.6316, 0.6234], ["O", "2a", 0, 0, 0], ["O", "4e", 0.0039, 0.2234, 0.4346], ["O", "4e", 0.2296, 0.5779, 0.7789], ["O", "4e", 0.4116, 0.6555, 0.6288]], "relaxed_in": "r²SCAN", "starting_structure": "a measured one from the Crystallography Open Database"}, "ground_state": {"method": "r²SCAN", "program": "dft", "energy_above_hull_meV_per_atom": 0, "magnetic_order": "none"}, "notes_on_the_results": {"notes": ["The zone's boundary is listed only where a wave doubles the cell. The softest mode there has 80% of its kinetic energy on Rb and 14% on O. Rb moves furthest."]}, "run_times": {"this_property": ["r²SCAN single point, 49 runs (30 atoms, 16 k-points): 24 to 30 s each on 4 vCPUs (AMD EPYC), summing to 22 min.", "r²SCAN single point, 164 runs (60 atoms): from 12 s to 27 s (both of those: 8 k-points) on 16 vCPUs (AMD EPYC), summing to 50 min.", "r²SCAN DFPT permittivity and Born charges with their ground state (30 atoms, 16 k-points, further k-points of its own for the field's response): 30 s on 16 vCPUs (AMD EPYC).", "phonopy, phonon spectrum and thermal properties from given force constants (30 atoms): 15 s on 4 vCPUs (Intel Xeon).", "phonopy, phonon density of states from given force constants (30 atoms): 4 s on 4 vCPUs (AMD EPYC).", "phonopy, phonon dispersion from given force constants (30 atoms): 3 s on 4 vCPUs (AMD EPYC).", "Together these used 15 vCPU-hours."]}}